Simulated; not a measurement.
{"formula": "CdZn(SeCN)4", "space_group": "I-4", "property": "band gap under pressure", "method": {"name": "r²SCAN, from cells of slightly less and more volume with the shape and atoms relaxed, at 0 K", "program": "dft", "known_error": "In our tests of r²SCAN on nine mostly stiff crystals without moments, the gap's dE/d ln V was on average 1.0 eV from the measured one and its dE/dP 7 meV per GPa, though a soft crystal's error per GPa can be many times that."}, "notes": ["The remaining notes are on the crystal's structure and ground state.", "The gap in r²SCAN is typically 20 to 30% too narrow, by our tests."], "caution": "Some of these results are doubtful; see the notes after them.", "structure": {"cell": {"a": 11.307, "c": 4.833}, "sites": [["Cd", "2a", 0, 0, 0], ["Zn", "2c", 0, 0.5, 0.25], ["C", "8g", 0.0686, 0.283, 0.8901], ["N", "8g", 0.0408, 0.365, 0.0195], ["Se", "8g", 0.1151, 0.1587, 0.6856]], "relaxed_in": "r²SCAN", "starting_structure": "a measured one from the Crystallography Open Database"}, "values": {"gap_slope_with_pressure_meV_per_GPa": -114, "gap_slope_with_log_volume_eV": 0.83, "least_direct_gap_slope_with_log_volume_eV": 1.36, "hydrostatic_bulk_modulus_GPa": 7.3}, "ground_state": {"method": "r²SCAN", "program": "dft", "energy_above_hull_meV_per_atom": 346, "band_gap_eV": 3.56, "magnetic_order": "none"}, "notes_on_the_results": {"notes": ["With 2% less and more volume (steps of 0.02 in ln V), and the shape and atoms relaxed, the pressure changes by +0.15 and −0.14 GPa, which is a bulk modulus of 7.3 GPa. Each 1% of volume changes a by −0.03% and c by 1.07%.", "The r²SCAN gap changes by −15 meV when squeezed and by +18 meV when stretched, so dE/d ln V is 0.83 eV and dE/dP is −113.7 meV per GPa.", "The least direct gap changes by −29 meV when squeezed and by +25 meV when stretched, so its dE/d ln V is 1.36 eV and its dE/dP is −187.9 meV per GPa.", "A slope of under 1 eV in the volume is within the method's error, so even its sign is unsure."]}, "run_times": {"this_property": ["r²SCAN relaxation in a fixed cell, 5 runs (14 atoms, 160 k-points): from 11 s (4 steps) to 28 s (5 steps) on 16 vCPUs, summing to 1.9 min.", "r²SCAN single point with band energies, 3 runs (14 atoms, 45 k-points, bands at 39 k-points): 26 to 27 s each on 4 vCPUs (Intel Xeon), summing to 79 s.", "Together these used 36 vCPU-minutes."]}}